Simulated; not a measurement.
{"material": "Pca2₁ HfO₂(110) on Fm-3m Au(110)", "what": "A dielectric film's permittivity, and the inverse capacitance of its ideal interface, calculated in r²SCAN+rVV10", "check_against_measurements": "The interface capacitance from this method failed its check against measurements, so it is only an ideal, abrupt interface's and shouldn't be taken for a real device's. On six measured capacitors it did worse than guessing, being about 60 m²/F too low for two of amorphous Al₂O₃, for which sapphire stood in, and from 7 too low to 9 too high for the others. The permittivities were far better than guessing, but also missed the bars that were set beforehand: the static one through a few crystals with soft modes, and the electronic one narrowly.", "cell": {"method": "Both lattices are from r²SCAN+rVV10 in VASP, and the electrode is strained to fit the film. This is the pair's smallest fit, whose faces needn't be those that would grow. The learned potential PET-MAD, with D3's dispersion, relaxed 32 placings and chose the endings and how the two lie. r²SCAN+rVV10 in our DFT code then relaxed the stack to 0.01 eV/Å, within any symmetry that it nearly had, and with the electrode's last 3 Å held where that potential left it. The DFT runs have no spin. It wasn't searched for unstable modes, and nothing tests whether the two would react.", "film": {"bulk_lattice_lengths_A": [5.223, 5.015, 5.037], "atoms": 72, "thickness_between_outer_atoms_A": 20.3, "plane_at_the_interface_before_relaxing": "2 Hf and 3 O"}, "electrode": {"bulk_lattice_lengths_A": [4.112, 4.112, 4.112], "atoms": 21, "thickness_between_outer_atoms_A": 8.5, "plane_at_the_interface_before_relaxing": "3 Au", "strain_in_the_plane": "+1.7% and +0.0%"}, "shortest_distance_across": "2.20 Å, from the electrode's Au to the film's O"}, "definitions": "The permittivity is along the film's normal. For a film of thickness t, 1/C per area is t/(ε ε₀) plus this one interface's inverse capacitance, and a capacitor's other interface adds its own. t counts from where the film would begin if all its atoms had the density of its middle, and each Å by which that plane is moved into the film adds 11.29/ε m²/F. A negative value only means that the film acts thinner than t. The added oxide thickness is the same quantity in Å of SiO₂. The electrode's imperfect screening is included. A small part of that, the Fermi level's rise within its bands, was worked out from its levels outside the program. Here t counts from 1.44 Å above the electrode's highest atom. Our DFT code's own output counts t from the input's dielectric_boundary, midway between the two sides, and lacks that small part, so it prints another value.", "with_relaxed_ions": {"method": "r²SCAN+rVV10, on 5×4 k-points with 0.15 eV of Gaussian smearing. A charged sheet over the film draws in 3×10¹² electrons per cm², and the values come from a straight line through the potential's change in the film. The ions relax in its field, at 0 K, with the film free along its normal and in shear but clamped in its plane. Constant forces cancel those that the first relaxation left.", "program": "Our DFT code (PAW, 500 eV)", "known_error": "The permittivity was a median of 4% from measurements at room temperature, on 39 crystals, but four of the five measured above 30 came out 18 to 110% too high. The inverse capacitance failed its check, and in trials on about 40 stacks a thicker film, a tighter relaxation or an electrode's finer k-mesh moved it by up to 0.8 m²/F, but for one that then fell into another structure.", "errors_from_the_lines_bend_and_any_leak_alone": {"permittivity": 0.1, "inverse_capacitance_m2_per_F": 0.04}, "static_permittivity": 20.9, "inverse_interface_capacitance_m2_per_F": 1.6, "added_oxide_thickness_A": 0.6}, "with_frozen_ions": {"method": "r²SCAN+rVV10, on 5×4 k-points with 0.15 eV of Gaussian smearing. A charged sheet over the film draws in 3×10¹² electrons per cm², and the values come from a straight line through the potential's change in the film. The ions are frozen.", "program": "Our DFT code (PAW, 500 eV)", "known_error": "The permittivity was 5% too high on average, against 36 measured crystals. This inverse capacitance wasn't compared with measurements. A k-mesh twice as fine moved it by up to 0.3 m²/F on ten electrodes. VASP repeated it within 0.5 on five of the six stacks that had a value in both codes.", "errors_from_the_lines_bend_and_any_leak_alone": {"permittivity": 0.007, "inverse_capacitance_m2_per_F": 0.04}, "electronic_permittivity": 4.78, "inverse_interface_capacitance_m2_per_F": 1.6, "added_oxide_thickness_A": 0.5}, "bulk_crystal": {"method": "The dielectric response of the film's bulk crystal in r²SCAN+rVV10, along the film's normal, at 0 K and in a fixed cell", "program": "our DFT code", "known_error": "Against measurements, the electronic value was 5% too high on average (41 crystals). The static one was a median of 5% off (43), but up to 60% too high where a mode is soft, and over three times too high in rutile.", "pressure_at_this_lattice_GPa": 0.8, "static_permittivity": 20.6, "electronic_permittivity": 4.78}, "structure": {"about": "As relaxed above. The first 72 atoms are the film's.", "cell_in_the_plane_A": [[5.037, 0.0], [0.0, 7.24]], "symbols": "O O O Hf Hf O O Hf Hf O O O O O O Hf Hf O O Hf Hf O O O O O O Hf Hf O O Hf Hf O O O O O O Hf Hf O O Hf Hf O O O O O O Hf Hf O O Hf Hf O O O O O O Hf Hf O O Hf Hf O O O Au Au Au Au Au Au Au Au Au Au Au Au Au Au Au Au Au Au Au Au Au", "positions_A": "1.25 7.16 36.89; 3.44 4.30 36.87; 3.85 7.07 36.71; 0.05 1.50 36.45; 5.01 5.41 36.42; 0.88 3.40 36.34; 3.29 1.91 35.57; 2.56 7.19 35.15; 2.58 3.74 35.12; 1.31 5.51 34.79; 0.77 1.10 34.69; 3.85 5.46 34.68; 1.30 3.37 33.32; 3.25 0.54 33.28; 3.82 3.28 33.20; 0.06 5.07 33.01; 5.06 1.62 32.85; 0.73 6.90 32.41; 3.25 5.40 31.97; 2.56 3.46 31.49; 2.56 7.19 31.36; 1.29 1.79 31.17; 0.73 4.50 31.11; 3.81 1.67 31.08; 1.30 6.85 29.68; 3.24 4.01 29.65; 3.82 6.74 29.57; 0.04 1.32 29.40; 0.03 5.06 29.28; 0.71 3.12 28.77; 3.24 1.62 28.35; 2.56 6.92 27.85; 2.55 3.43 27.72; 1.29 5.25 27.57; 0.72 0.73 27.49; 3.81 5.13 27.46; 1.30 3.08 26.05; 3.24 0.24 26.02; 3.81 2.96 25.94; 0.04 4.79 25.79; 0.04 1.29 25.66; 0.72 6.59 25.16; 3.24 5.10 24.74; 2.55 3.15 24.23; 2.56 6.89 24.10; 1.30 1.48 23.95; 0.72 4.20 23.87; 3.82 1.36 23.83; 1.29 6.55 22.43; 3.24 3.72 22.40; 3.81 6.43 22.33; 0.04 1.02 22.16; 0.04 4.76 22.03; 0.72 2.82 21.54; 3.25 1.32 21.10; 2.55 6.60 20.63; 2.56 3.13 20.50; 1.29 4.95 20.33; 0.75 0.44 20.23; 3.81 4.83 20.19; 1.30 2.81 18.83; 3.29 7.10 18.79; 3.79 2.67 18.74; 5.04 4.48 18.46; 5.06 1.01 18.40; 0.73 6.27 17.89; 3.28 4.78 17.30; 2.49 2.83 17.07; 2.51 6.70 16.96; 1.32 1.15 16.87; 0.75 3.80 16.64; 3.76 1.12 16.63; 2.55 5.94 6.00; 0.03 5.95 7.23; 2.55 5.95 8.81; 0.03 5.94 10.17; 2.54 5.94 11.55; 0.01 5.95 13.08; 2.52 5.95 14.31; 4.22 1.12 6.00; 1.70 1.12 7.23; 4.22 1.13 8.81; 1.70 1.14 10.19; 4.21 1.13 11.64; 1.67 1.14 13.14; 4.22 1.08 14.41; 0.87 3.53 6.00; 3.38 3.53 7.23; 0.87 3.54 8.81; 3.39 3.52 10.20; 0.86 3.54 11.68; 3.38 3.52 13.17; 0.86 3.58 14.45"}, "run_times": ["structure search with the learned potential PET-MAD and D3 (93 atoms): 201 s on 16 vCPUs (AMD EPYC).", "r²SCAN+rVV10 relaxation of the stack in our DFT code (93 atoms): 555 s on 16 vCPUs (AMD EPYC).", "r²SCAN+rVV10 gating of the stack with frozen ions in our DFT code (93 atoms): 714 s on 16 vCPUs (AMD EPYC).", "r²SCAN+rVV10 gating of the stack with relaxed ions in our DFT code (93 atoms): 1,989 s on 32 vCPUs (AMD EPYC).", "r²SCAN+rVV10 dielectric response of the bulk crystal in our DFT code (12 atoms): 57 s on 16 vCPUs (AMD EPYC)."]}